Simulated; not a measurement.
{"series": "insertion in a surface bond, as the face changes (reaction: GeH₂(g) + Cl* → GeH₂Cl*; crystal: Si; cover of the other sites: Cl)", "what_changes": "the face", "about": "These values are gathered from the members' own records, and the series may have further members that aren't given here. A pair of members is compared in the methods that have both. The methods disagree on it if two put it in opposite orders, each by more than any stated margin, and it's otherwise too close to tell if one is within that margin. Signs are counted likewise. A percentage is null where the mean size is within the margin. Agreement between methods doesn't show that they're right.", "quantities": [{"quantity": "the barrier from the lowest earlier minimum on the surface to the saddle, in eV", "methods_and_checks": [{"for": ["(001)-2×1 with rebonded SB steps, at a surface Si atom that is rebonded to a step", "(001)-2×1, at a surface Si atom"], "about": "Plane-wave PAW DFT on slabs in the DFT code, with no zero-point terms. A learned potential proposed the structures, r²SCAN+rVV10 converged them, and any other method is a single point on those. This sort of step hasn't been checked against measurements. Where 17 of our saddles' energies from the gas were set against experiments, mostly for small molecules on silicon and metals, r²SCAN+rVV10 was off by 0.38 eV on average (70% of their mean size), and too low in 16. On the same structures the error was 0.30 eV (55%) in rev-vdW-DF2, 0.28 eV (51%) in RPBE. RPBE has no dispersion term, so can put a state that dispersion binds, as it does a large adsorbed molecule, far too high. The methods' agreement is therefore also counted without it. A value “on a cluster” is a hybrid's on the slab, corrected to the named method on a cluster that is cut from it, and so isn't independent of that hybrid's."}, {"for": ["(110), at a surface Si atom"], "about": "Plane-wave PAW DFT on slabs in the DFT code, with no zero-point terms. A learned potential proposed the structures, r²SCAN+rVV10 converged them, and any other method is a single point on those. This sort of step hasn't been checked against measurements. Where 17 of our saddles' energies from the gas were set against experiments, mostly for small molecules on silicon and metals, r²SCAN+rVV10 was off by 0.38 eV on average (70% of their mean size), and too low in 16. On the same structures the error was 0.30 eV (55%) in rev-vdW-DF2, 0.28 eV (51%) in RPBE. RPBE has no dispersion term, so can put a state that dispersion binds, as it does a large adsorbed molecule, far too high. The methods' agreement is therefore also counted without it."}], "members": [{"member": "(001)-2×1 with rebonded SB steps, at a surface Si atom that is rebonded to a step", "r²SCAN+rVV10": 1.2, "HSE06-D3(BJ)": 1.26, "rev-vdW-DF2": 1.15, "RPBE": 1.06, "ωB97M-V on a cluster": 1.37}, {"member": "(001)-2×1, at a surface Si atom", "r²SCAN+rVV10": 0.03, "CCSD(T) on a cluster": 0.12, "HSE06-D3(BJ)": 0.09, "rev-vdW-DF2": 0.05, "RPBE": 0.02, "ωB97M-V": 0.13}, {"member": "(110), at a surface Si atom", "r²SCAN+rVV10": 0.51, "HSE06-D3(BJ)": 0.51, "rev-vdW-DF2": 0.48, "RPBE": 0.9, "ωB97M-V": 0.72}], "agreement": {"margin": 0.03, "all methods but RPBE and ωB97M-V on a cluster and CCSD(T) on a cluster": {"on_each_member's_sign": {"agree": 2, "disagree": 0, "too_close_to_tell": 1}, "on_each_pair's_order": {"agree": 3, "disagree": 0}}, "all methods": {"on_each_member's_sign": {"agree": 2, "disagree": 0, "too_close_to_tell": 1}, "on_each_pair's_order": {"agree": 3, "disagree": 0}}, "HSE06-D3(BJ) against r²SCAN+rVV10": {"on_each_member's_sign": {"agree": 2, "disagree": 0, "too_close_to_tell": 1}, "on_each_pair's_order": {"agree": 3, "disagree": 0}, "mean_difference": 0.04, "mean_absolute_difference_as_percent_of_the_mean_size": 6.9, "mean_absolute_difference_in_changes_between_members_as_percent_of_their_mean_size": 5.1}, "rev-vdW-DF2 against r²SCAN+rVV10": {"on_each_member's_sign": {"agree": 2, "disagree": 0, "too_close_to_tell": 1}, "on_each_pair's_order": {"agree": 3, "disagree": 0}, "mean_difference": -0.02, "mean_absolute_difference_as_percent_of_the_mean_size": 5.7, "mean_absolute_difference_in_changes_between_members_as_percent_of_their_mean_size": 6.0}, "ωB97M-V against r²SCAN+rVV10": {"on_each_member's_sign": {"agree": 1, "disagree": 0, "too_close_to_tell": 1}, "on_each_pair's_order": {"agree": 1, "disagree": 0}, "mean_difference": 0.155, "mean_absolute_difference_as_percent_of_the_mean_size": 57.4, "mean_absolute_difference_in_changes_between_members_as_percent_of_their_mean_size": 22.9}, "RPBE against r²SCAN+rVV10": {"on_each_member's_sign": {"agree": 2, "disagree": 0, "too_close_to_tell": 1}, "on_each_pair's_order": {"agree": 3, "disagree": 0}, "mean_difference": 0.08, "mean_absolute_difference_as_percent_of_the_mean_size": 31.0, "mean_absolute_difference_in_changes_between_members_as_percent_of_their_mean_size": 45.3}}}, {"quantity": "the largest rise on the whole way from the reactants to the products, any desorption included, in eV", "methods_and_checks": [{"for": ["(001)-2×1 with rebonded SB steps, at a surface Si atom that is rebonded to a step", "(001)-2×1, at a surface Si atom"], "about": "Plane-wave PAW DFT on slabs in the DFT code, with no zero-point terms. A learned potential proposed the structures, r²SCAN+rVV10 converged them, and any other method is a single point on those. This sort of step hasn't been checked against measurements. Where 17 of our saddles' energies from the gas were set against experiments, mostly for small molecules on silicon and metals, r²SCAN+rVV10 was off by 0.38 eV on average (70% of their mean size), and too low in 16. On the same structures the error was 0.30 eV (55%) in rev-vdW-DF2, 0.28 eV (51%) in RPBE. RPBE has no dispersion term, so can put a state that dispersion binds, as it does a large adsorbed molecule, far too high. The methods' agreement is therefore also counted without it. A value “on a cluster” is a hybrid's on the slab, corrected to the named method on a cluster that is cut from it, and so isn't independent of that hybrid's."}, {"for": ["(110), at a surface Si atom"], "about": "Plane-wave PAW DFT on slabs in the DFT code, with no zero-point terms. A learned potential proposed the structures, r²SCAN+rVV10 converged them, and any other method is a single point on those. This sort of step hasn't been checked against measurements. Where 17 of our saddles' energies from the gas were set against experiments, mostly for small molecules on silicon and metals, r²SCAN+rVV10 was off by 0.38 eV on average (70% of their mean size), and too low in 16. On the same structures the error was 0.30 eV (55%) in rev-vdW-DF2, 0.28 eV (51%) in RPBE. RPBE has no dispersion term, so can put a state that dispersion binds, as it does a large adsorbed molecule, far too high. The methods' agreement is therefore also counted without it."}], "members": [{"member": "(001)-2×1 with rebonded SB steps, at a surface Si atom that is rebonded to a step", "r²SCAN+rVV10": 1.2, "HSE06-D3(BJ)": 1.26, "rev-vdW-DF2": 1.15, "RPBE": 1.06, "ωB97M-V on a cluster": 1.37}, {"member": "(001)-2×1, at a surface Si atom", "r²SCAN+rVV10": 0.03, "CCSD(T) on a cluster": 0.12, "HSE06-D3(BJ)": 0.09, "rev-vdW-DF2": 0.05, "RPBE": 0.32, "ωB97M-V": 0.13}, {"member": "(110), at a surface Si atom", "r²SCAN+rVV10": 0.51, "HSE06-D3(BJ)": 0.51, "rev-vdW-DF2": 0.48, "RPBE": 0.96, "ωB97M-V": 0.72}], "agreement": {"margin": 0.03, "all methods but RPBE and ωB97M-V on a cluster and CCSD(T) on a cluster": {"on_each_member's_sign": {"agree": 2, "disagree": 0, "too_close_to_tell": 1}, "on_each_pair's_order": {"agree": 3, "disagree": 0}}, "all methods": {"on_each_member's_sign": {"agree": 2, "disagree": 0, "too_close_to_tell": 1}, "on_each_pair's_order": {"agree": 3, "disagree": 0}}, "HSE06-D3(BJ) against r²SCAN+rVV10": {"on_each_member's_sign": {"agree": 2, "disagree": 0, "too_close_to_tell": 1}, "on_each_pair's_order": {"agree": 3, "disagree": 0}, "mean_difference": 0.04, "mean_absolute_difference_as_percent_of_the_mean_size": 6.9, "mean_absolute_difference_in_changes_between_members_as_percent_of_their_mean_size": 5.1}, "rev-vdW-DF2 against r²SCAN+rVV10": {"on_each_member's_sign": {"agree": 2, "disagree": 0, "too_close_to_tell": 1}, "on_each_pair's_order": {"agree": 3, "disagree": 0}, "mean_difference": -0.02, "mean_absolute_difference_as_percent_of_the_mean_size": 5.7, "mean_absolute_difference_in_changes_between_members_as_percent_of_their_mean_size": 6.0}, "ωB97M-V against r²SCAN+rVV10": {"on_each_member's_sign": {"agree": 1, "disagree": 0, "too_close_to_tell": 1}, "on_each_pair's_order": {"agree": 1, "disagree": 0}, "mean_difference": 0.155, "mean_absolute_difference_as_percent_of_the_mean_size": 57.4, "mean_absolute_difference_in_changes_between_members_as_percent_of_their_mean_size": 22.9}, "RPBE against r²SCAN+rVV10": {"on_each_member's_sign": {"agree": 2, "disagree": 0, "too_close_to_tell": 1}, "on_each_pair's_order": {"agree": 3, "disagree": 0}, "mean_difference": 0.2, "mean_absolute_difference_as_percent_of_the_mean_size": 50.6, "mean_absolute_difference_in_changes_between_members_as_percent_of_their_mean_size": 50.4}}}, {"quantity": "the saddle's energy from the gas, in eV", "methods_and_checks": [{"for": ["(001)-2×1 with rebonded SB steps, at a surface Si atom that is rebonded to a step", "(001)-2×1, at a surface Si atom"], "about": "Plane-wave PAW DFT on slabs in the DFT code, with no zero-point terms. A learned potential proposed the structures, r²SCAN+rVV10 converged them, and any other method is a single point on those. This sort of step hasn't been checked against measurements. Where 17 of our saddles' energies from the gas were set against experiments, mostly for small molecules on silicon and metals, r²SCAN+rVV10 was off by 0.38 eV on average (70% of their mean size), and too low in 16. On the same structures the error was 0.30 eV (55%) in rev-vdW-DF2, 0.28 eV (51%) in RPBE. RPBE has no dispersion term, so can put a state that dispersion binds, as it does a large adsorbed molecule, far too high. The methods' agreement is therefore also counted without it. A value “on a cluster” is a hybrid's on the slab, corrected to the named method on a cluster that is cut from it, and so isn't independent of that hybrid's."}, {"for": ["(110), at a surface Si atom"], "about": "Plane-wave PAW DFT on slabs in the DFT code, with no zero-point terms. A learned potential proposed the structures, r²SCAN+rVV10 converged them, and any other method is a single point on those. This sort of step hasn't been checked against measurements. Where 17 of our saddles' energies from the gas were set against experiments, mostly for small molecules on silicon and metals, r²SCAN+rVV10 was off by 0.38 eV on average (70% of their mean size), and too low in 16. On the same structures the error was 0.30 eV (55%) in rev-vdW-DF2, 0.28 eV (51%) in RPBE. RPBE has no dispersion term, so can put a state that dispersion binds, as it does a large adsorbed molecule, far too high. The methods' agreement is therefore also counted without it."}], "members": [{"member": "(001)-2×1 with rebonded SB steps, at a surface Si atom that is rebonded to a step", "r²SCAN+rVV10": -0.11, "HSE06-D3(BJ)": -0.14, "rev-vdW-DF2": 0.0, "RPBE": 0.58, "ωB97M-V on a cluster": 0.28}, {"member": "(001)-2×1, at a surface Si atom", "r²SCAN+rVV10": -0.44, "CCSD(T) on a cluster": -0.23, "HSE06-D3(BJ)": -0.46, "rev-vdW-DF2": -0.36, "RPBE": 0.32, "ωB97M-V": -0.25}, {"member": "(110), at a surface Si atom", "r²SCAN+rVV10": 0.05, "HSE06-D3(BJ)": 0.05, "rev-vdW-DF2": 0.04, "RPBE": 0.96, "ωB97M-V": 0.31}], "agreement": {"margin": 0.03, "all methods but RPBE and ωB97M-V on a cluster and CCSD(T) on a cluster": {"on_each_member's_sign": {"agree": 2, "disagree": 0, "too_close_to_tell": 1}, "on_each_pair's_order": {"agree": 3, "disagree": 0}}, "all methods": {"on_each_member's_sign": {"agree": 1, "disagree": 2}, "on_each_pair's_order": {"agree": 3, "disagree": 0}}, "HSE06-D3(BJ) against r²SCAN+rVV10": {"on_each_member's_sign": {"agree": 3, "disagree": 0}, "on_each_pair's_order": {"agree": 3, "disagree": 0}, "mean_difference": -0.0167, "mean_absolute_difference_as_percent_of_the_mean_size": 8.3, "mean_absolute_difference_in_changes_between_members_as_percent_of_their_mean_size": 6.1}, "rev-vdW-DF2 against r²SCAN+rVV10": {"on_each_member's_sign": {"agree": 2, "disagree": 0, "too_close_to_tell": 1}, "on_each_pair's_order": {"agree": 3, "disagree": 0}, "mean_difference": 0.06, "mean_absolute_difference_as_percent_of_the_mean_size": 33.3, "mean_absolute_difference_in_changes_between_members_as_percent_of_their_mean_size": 24.5}, "ωB97M-V against r²SCAN+rVV10": {"on_each_member's_sign": {"agree": 2, "disagree": 0}, "on_each_pair's_order": {"agree": 1, "disagree": 0}, "mean_difference": 0.225, "mean_absolute_difference_as_percent_of_the_mean_size": 91.8, "mean_absolute_difference_in_changes_between_members_as_percent_of_their_mean_size": 14.3}, "RPBE against r²SCAN+rVV10": {"on_each_member's_sign": {"agree": 1, "disagree": 2}, "on_each_pair's_order": {"agree": 3, "disagree": 0}, "mean_difference": 0.787, "mean_absolute_difference_as_percent_of_the_mean_size": 393.3, "mean_absolute_difference_in_changes_between_members_as_percent_of_their_mean_size": 44.9}}}, {"quantity": "the adsorption energy, in eV", "methods_and_checks": [{"for": ["(001)-2×1 with rebonded SB steps, at a surface Si atom that is rebonded to a step", "(001)-2×1, at a surface Si atom"], "about": "Plane-wave PAW DFT on slabs in the DFT code, with no zero-point terms. A learned potential proposed the structures, r²SCAN+rVV10 converged them, and any other method is a single point on those. This sort of step hasn't been checked against measurements. Where 17 of our saddles' energies from the gas were set against experiments, mostly for small molecules on silicon and metals, r²SCAN+rVV10 was off by 0.38 eV on average (70% of their mean size), and too low in 16. On the same structures the error was 0.30 eV (55%) in rev-vdW-DF2, 0.28 eV (51%) in RPBE. RPBE has no dispersion term, so can put a state that dispersion binds, as it does a large adsorbed molecule, far too high. The methods' agreement is therefore also counted without it. A value “on a cluster” is a hybrid's on the slab, corrected to the named method on a cluster that is cut from it, and so isn't independent of that hybrid's."}, {"for": ["(110), at a surface Si atom"], "about": "Plane-wave PAW DFT on slabs in the DFT code, with no zero-point terms. A learned potential proposed the structures, r²SCAN+rVV10 converged them, and any other method is a single point on those. This sort of step hasn't been checked against measurements. Where 17 of our saddles' energies from the gas were set against experiments, mostly for small molecules on silicon and metals, r²SCAN+rVV10 was off by 0.38 eV on average (70% of their mean size), and too low in 16. On the same structures the error was 0.30 eV (55%) in rev-vdW-DF2, 0.28 eV (51%) in RPBE. RPBE has no dispersion term, so can put a state that dispersion binds, as it does a large adsorbed molecule, far too high. The methods' agreement is therefore also counted without it."}], "members": [{"member": "(001)-2×1 with rebonded SB steps, at a surface Si atom that is rebonded to a step", "r²SCAN+rVV10": -1.31, "HSE06-D3(BJ)": -1.41, "rev-vdW-DF2": -1.15, "RPBE": -0.48, "ωB97M-V on a cluster": -1.09}, {"member": "(001)-2×1, at a surface Si atom", "r²SCAN+rVV10": -0.47, "CCSD(T) on a cluster": -0.35, "HSE06-D3(BJ)": -0.55, "rev-vdW-DF2": -0.41, "RPBE": 0.3, "ωB97M-V": -0.38}, {"member": "(110), at a surface Si atom", "r²SCAN+rVV10": -0.46, "HSE06-D3(BJ)": -0.46, "rev-vdW-DF2": -0.44, "RPBE": 0.05, "ωB97M-V": -0.41}], "agreement": {"margin": 0.03, "all methods but RPBE and ωB97M-V on a cluster and CCSD(T) on a cluster": {"on_each_member's_sign": {"agree": 3, "disagree": 0}, "on_each_pair's_order": {"agree": 2, "disagree": 0, "too_close_to_tell": 1}}, "all methods": {"on_each_member's_sign": {"agree": 1, "disagree": 2}, "on_each_pair's_order": {"agree": 2, "disagree": 1}}, "HSE06-D3(BJ) against r²SCAN+rVV10": {"on_each_member's_sign": {"agree": 3, "disagree": 0}, "on_each_pair's_order": {"agree": 2, "disagree": 0, "too_close_to_tell": 1}, "mean_difference": -0.06, "mean_absolute_difference_as_percent_of_the_mean_size": 8.0, "mean_absolute_difference_in_changes_between_members_as_percent_of_their_mean_size": 11.8}, "rev-vdW-DF2 against r²SCAN+rVV10": {"on_each_member's_sign": {"agree": 3, "disagree": 0}, "on_each_pair's_order": {"agree": 2, "disagree": 0, "too_close_to_tell": 1}, "mean_difference": 0.08, "mean_absolute_difference_as_percent_of_the_mean_size": 10.7, "mean_absolute_difference_in_changes_between_members_as_percent_of_their_mean_size": 16.5}, "ωB97M-V against r²SCAN+rVV10": {"on_each_member's_sign": {"agree": 2, "disagree": 0}, "on_each_pair's_order": {"agree": 0, "disagree": 0, "too_close_to_tell": 1}, "mean_difference": 0.07, "mean_absolute_difference_as_percent_of_the_mean_size": 15.1, "mean_absolute_difference_in_changes_between_members_as_percent_of_their_mean_size": null}, "RPBE against r²SCAN+rVV10": {"on_each_member's_sign": {"agree": 1, "disagree": 2}, "on_each_pair's_order": {"agree": 2, "disagree": 0, "too_close_to_tell": 1}, "mean_difference": 0.703, "mean_absolute_difference_as_percent_of_the_mean_size": 94.2, "mean_absolute_difference_in_changes_between_members_as_percent_of_their_mean_size": 37.6}}}, {"quantity": "the reaction energy, in eV", "methods_and_checks": [{"for": ["(001)-2×1 with rebonded SB steps, at a surface Si atom that is rebonded to a step", "(001)-2×1, at a surface Si atom"], "about": "Plane-wave PAW DFT on slabs in the DFT code, with no zero-point terms. A learned potential proposed the structures, r²SCAN+rVV10 converged them, and any other method is a single point on those. This sort of step hasn't been checked against measurements. Where 17 of our saddles' energies from the gas were set against experiments, mostly for small molecules on silicon and metals, r²SCAN+rVV10 was off by 0.38 eV on average (70% of their mean size), and too low in 16. On the same structures the error was 0.30 eV (55%) in rev-vdW-DF2, 0.28 eV (51%) in RPBE. RPBE has no dispersion term, so can put a state that dispersion binds, as it does a large adsorbed molecule, far too high. The methods' agreement is therefore also counted without it. A value “on a cluster” is a hybrid's on the slab, corrected to the named method on a cluster that is cut from it, and so isn't independent of that hybrid's."}, {"for": ["(110), at a surface Si atom"], "about": "Plane-wave PAW DFT on slabs in the DFT code, with no zero-point terms. A learned potential proposed the structures, r²SCAN+rVV10 converged them, and any other method is a single point on those. This sort of step hasn't been checked against measurements. Where 17 of our saddles' energies from the gas were set against experiments, mostly for small molecules on silicon and metals, r²SCAN+rVV10 was off by 0.38 eV on average (70% of their mean size), and too low in 16. On the same structures the error was 0.30 eV (55%) in rev-vdW-DF2, 0.28 eV (51%) in RPBE. RPBE has no dispersion term, so can put a state that dispersion binds, as it does a large adsorbed molecule, far too high. The methods' agreement is therefore also counted without it."}], "members": [{"member": "(001)-2×1 with rebonded SB steps, at a surface Si atom that is rebonded to a step", "r²SCAN+rVV10": -2.02, "HSE06-D3(BJ)": -2.07, "rev-vdW-DF2": -1.73, "RPBE": -1.33, "ωB97M-V on a cluster": -1.79}, {"member": "(001)-2×1, at a surface Si atom", "r²SCAN+rVV10": -1.88, "CCSD(T) on a cluster": -1.79, "HSE06-D3(BJ)": -1.92, "rev-vdW-DF2": -1.59, "RPBE": -0.84, "ωB97M-V": -1.71}, {"member": "(110), at a surface Si atom", "r²SCAN+rVV10": -0.28, "HSE06-D3(BJ)": -0.37, "rev-vdW-DF2": -0.13, "RPBE": 0.87, "ωB97M-V": -0.19}], "agreement": {"margin": 0.03, "all methods but RPBE and ωB97M-V on a cluster and CCSD(T) on a cluster": {"on_each_member's_sign": {"agree": 3, "disagree": 0}, "on_each_pair's_order": {"agree": 3, "disagree": 0}}, "all methods": {"on_each_member's_sign": {"agree": 2, "disagree": 1}, "on_each_pair's_order": {"agree": 3, "disagree": 0}}, "HSE06-D3(BJ) against r²SCAN+rVV10": {"on_each_member's_sign": {"agree": 3, "disagree": 0}, "on_each_pair's_order": {"agree": 3, "disagree": 0}, "mean_difference": -0.06, "mean_absolute_difference_as_percent_of_the_mean_size": 4.3, "mean_absolute_difference_in_changes_between_members_as_percent_of_their_mean_size": 2.9}, "rev-vdW-DF2 against r²SCAN+rVV10": {"on_each_member's_sign": {"agree": 3, "disagree": 0}, "on_each_pair's_order": {"agree": 3, "disagree": 0}, "mean_difference": 0.243, "mean_absolute_difference_as_percent_of_the_mean_size": 17.5, "mean_absolute_difference_in_changes_between_members_as_percent_of_their_mean_size": 8.0}, "ωB97M-V against r²SCAN+rVV10": {"on_each_member's_sign": {"agree": 2, "disagree": 0}, "on_each_pair's_order": {"agree": 1, "disagree": 0}, "mean_difference": 0.13, "mean_absolute_difference_as_percent_of_the_mean_size": 12.0, "mean_absolute_difference_in_changes_between_members_as_percent_of_their_mean_size": 5.0}, "RPBE against r²SCAN+rVV10": {"on_each_member's_sign": {"agree": 2, "disagree": 1}, "on_each_pair's_order": {"agree": 3, "disagree": 0}, "mean_difference": 0.96, "mean_absolute_difference_as_percent_of_the_mean_size": 68.9, "mean_absolute_difference_in_changes_between_members_as_percent_of_their_mean_size": 26.4}}}]}